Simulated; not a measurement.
{"formula": "CsGd2CuSe3S", "space_group": "Cmcm", "property": "magnetic ground state among collinear orders", "method": {"name": "r²SCAN+rVV10", "program": "dft", "known_error": "On compounds whose moments are Gd's in our tests, it told rightly whether a magnet has a net moment or is an antiferromagnet in 74 of 88, and gave a net moment to 14 of the 68 antiferromagnets. Its competing phases and elements may have used any of our builds. Put on one zero, their energies agreed within 0.13 meV per atom in nine of ten, but about one magnetic run in fifty ended in another state."}, "notes": ["The moments are spins alone, and a site's is that within a sphere whose radius is about 0.4 of its atom's shortest bond.", "The gap in r²SCAN+rVV10 is typically 20 to 30% too narrow, by our tests."], "caution": "Some of these results are doubtful; see the notes after them.", "structure": {"cell": {"a": 4.115, "b": 14.482, "c": 14.273}, "sites": [["Cs", "4c", 0, 0.0982, 0.25], ["Gd", "8f", 0, 0.3655, 0.0654], ["Cu", "4c", 0, 0.8352, 0.25], ["Se", "4a", 0, 0, 0], ["Se", "8f", 0, 0.2622, 0.6096], ["S", "4c", 0, 0.414, 0.25]], "relaxed_in": "r²SCAN+rVV10", "starting_structure": "a calculated one from the Open Quantum Materials Database"}, "values": {"magnetic_order": "antiferromagnetic", "kind_of_order_is_decided_in_this_method": true, "net_moment_μB_per_formula_unit": 0.0, "site_moments_μB": {"Gd": [6.96, -6.96]}, "list_of_orders": [{"order": "the ground state's order (spins opposed in none of the Gd–Gd pairs at 4.11 Å, all at 4.32 Å, all at 4.35 Å, all at 5.27 Å and all at 5.97 Å)", "energy_meV_per_magnetic_atom": -4.3}, {"order": "spins opposed in none of the Gd–Gd pairs at 4.11 Å, all at 4.32 Å, all at 4.35 Å, none at 5.27 Å and all at 5.97 Å", "energy_meV_per_magnetic_atom": -3.9}, {"order": "spins opposed in all of the Gd–Gd pairs at 4.11 Å, none at 4.32 Å, half at 4.35 Å, all at 5.27 Å and all at 5.97 Å", "energy_meV_per_magnetic_atom": -3.4}, {"order": "spins opposed in all of the Gd–Gd pairs at 4.11 Å, none at 4.32 Å, half at 4.35 Å, none at 5.27 Å and all at 5.97 Å", "energy_meV_per_magnetic_atom": -2.9}, {"order": "parallel spins", "energy_meV_per_magnetic_atom": 0}]}, "ground_state": {"method": "r²SCAN+rVV10", "program": "dft", "energy_above_hull_meV_per_atom": 0}, "notes_on_the_results": {"notes": ["By their coarse meshes of k-points, the list's energies can be several meV off.", "Spins are parallel out to 4.11 Å, and opposed in all of the Gd–Gd pairs at 4.32 Å and in all at 4.35 Å. The spins form alternating (001) layers, 1.9 to 5.3 Å apart. The pairs that Se or S bridges at over 140° are Gd–S–Gd at 5.27 Å (150°), all opposed; and Gd–Se–Gd at 5.97 Å (180°), all opposed.", "This is the lowest state found from 13 collinear starts. The list's distances and energies, per Gd, are from rougher runs with fewer k-points, on the structure relaxed from parallel spins. With the full k-points, and relaxed only where that promised a gain, this state lies 4.3 meV per Gd below parallel spins. Relaxing this order promised next to no gain, so its structure is the one to which the parallel start relaxed. The list leaves out further states, from −2.6 up."]}}